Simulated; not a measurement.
{"formula": "Na2Er2O(BO3)2", "space_group": "P2_1/c", "property": "effective masses", "method": {"name": "r²SCAN without spin–orbit coupling or phonons, as the bare bands' conductivity masses, averaged over each edge's carriers at 300 K", "program": "Our DFT code and BoltzTraP2 26.3.1"}, "notes": ["A carrier's mass is the harmonic mean over directions.", "The distance to the next band is the least at one k-point, among the states within 0.1 eV of the edge.", "Real 4f levels, which are left out, can lie within the gap, and then take the place of a band edge.", "Coordinates of k are in the reciprocal axes of the conventional cell.", "The remaining notes are on the crystal's structure and ground state.", "Er is calculated as trivalent, with its 4f electrons held in the core, so their moment and levels are left out. Its PAW file is pslibrary's, regenerated with an added f projector that was set by agreement with VASP.", "The gap in r²SCAN is usually too narrow, but the 4f levels that are left out, above all Pr's and Tb's, can really lie inside a wide gap, and make the real one narrower still."], "caution": "Some of these results are doubtful; see the notes after them.", "values": {"electron_mass_mₑ": 0.58, "electron_masses_by_direction_mₑ": {"along b": 0.56, "at 8° from the normal to the ab plane": 0.57, "at 8° from a": 0.61}, "electron_density_of_states_mass_mₑ": 0.57, "effective_density_of_conduction_states_at_300_K_per_cm3": 1.1e+19, "conduction_bottom_at": "Γ", "distance_to_the_next_conduction_band_eV": 0.72, "hole_mass_mₑ": 6.7, "hole_masses_by_direction_mₑ": {"along c": 3.9, "along b": 8.1, "normal to the bc plane": 15}, "hole_density_of_states_mass_mₑ": 14, "effective_density_of_valence_states_at_300_K_per_cm3": 1.3e+21, "valence_top_at": "near k = (0.37, 0.38, −0.54)", "distance_to_the_next_valence_band_eV": 0.0}, "structure": {"cell": {"a": 10.5, "b": 6.155, "c": 10.132, "beta": 117.72}, "sites": [["Na", "4e", 0.0241, 0.058, 0.2611], ["Na", "4e", 0.111, 0.7333, 0.0495], ["Er", "4e", 0.3179, 0.0813, 0.9143], ["Er", "4e", 0.4848, 0.5391, 0.1831], ["B", "4e", 0.1857, 0.2481, 0.5818], ["B", "4e", 0.2933, 0.6528, 0.8522], ["O", "4e", 0.1029, 0.1639, 0.9443], ["O", "4e", 0.1332, 0.1461, 0.666], ["O", "4e", 0.1843, 0.7474, 0.8665], ["O", "4e", 0.335, 0.2354, 0.1339], ["O", "4e", 0.3525, 0.0447, 0.4146], ["O", "4e", 0.3517, 0.7414, 0.2713], ["O", "4e", 0.474, 0.6254, 0.5966]], "relaxed_in": "r²SCAN", "starting_structure": "a calculated one from the Materials Project"}, "ground_state": {"method": "r²SCAN", "program": "our DFT code", "energy_above_hull_meV_per_atom": 0, "magnetic_order_without_4f_moments": "none"}, "notes_on_the_results": {"on_the_method": {"known_error": "We have no test on bands as narrow as its holes', whose masses depend strongly on the functional, and whose real carriers often hop as small polarons."}}, "run_times": {"this_property": ["Our DFT code, r²SCAN single point with band energies, 6 runs (52 atoms, 24 k-points): from 11 s (bands at 1 k-point) to 2.3 min (bands at 320 k-points) on 16 vCPUs (AMD EPYC), summing to 7.0 min.", "BoltzTraP2, band interpolation and Boltzmann transport (52 atoms, 11 bands, 486 irreducible k-points): 7 s on 4 vCPUs (AMD EPYC).", "Together these used 1.9 vCPU-hours."]}}